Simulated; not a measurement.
{"formula": "Sc2Pt2Zn", "space_group": "P4/mbm", "property": "Bader charges", "method": {"name": "r²SCAN, with Bader's analysis of the density", "program": "our DFT code", "known_error": "In our tests on over 100 crystals, our DFT code's and VASP's mean charges of an element differed by 0.01 e in the median, and by about 0.3 e at most, in perchlorates, where our DFT code's match a calculation with all the electrons."}, "notes": ["A Bader charge is not an oxidation state: in a salt it's usually smaller, and in an alloy it also counts how the atoms share the space.", "Our own script averages the atoms' charges, and gives any maximum of the density on a bond between two like atoms of a non-metal or metalloid to those atoms.", "Electrons between the atoms, as in an electride, count as an atom's unless the density has a maximum there.", "The values leave out spin–orbit coupling."], "structure": {"cell": {"a": 7.227, "c": 3.485}, "sites": [["Sc", "4g", 0.1637, 0.6637, 0], ["Pt", "4h", 0.3604, 0.8604, 0.5], ["Zn", "2b", 0, 0, 0.5]], "relaxed_in": "r²SCAN", "starting_structure": "a calculated one from the Alexandria database"}, "values": {"mean_charges_e": {"Sc": 1.67, "Pt": -1.69, "Zn": 0.04}, "mean_basin_volumes_Å3": {"Sc": 10.5, "Pt": 26.0, "Zn": 18.1}}, "ground_state": {"method": "r²SCAN", "program": "our DFT code", "energy_above_hull_meV_per_atom": 109, "magnetic_order": "none"}, "run_times": {"this_property": ["Our DFT code, r²SCAN single point with Bader charges (10 atoms, 504 k-points): 39 s on 4 vCPUs (Intel Xeon)."]}}